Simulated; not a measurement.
{"formula": "LaEuGa3O7", "space_group": "Cmm2", "property": "electric field gradients and quadrupole couplings", "method": {"name": "r²SCAN", "program": "dft", "known_error": "In our tests on 74 crystals, none a known magnet or with a U, 83 quadrupole couplings lay typically 10% from the measured ones, but small ones can be far off, and in four salts with nearly degenerate d orbitals Fe's Mössbauer splittings were mostly 1.6 to 3 times too large."}, "notes": ["The gradients are for atoms at rest. Vzz is the tensor's principal value of largest size. A coupling is the size of eQVzz/h, for the isotope's tabulated quadrupole moment Q (Stone, IAEA, INDC(NDS)-0833, 2021). A site's number counts its element's sites in the structure's order.", "Spin–orbit coupling is left out, which can move the gradients at and beside Eu. In our tests it moved some heavy elements' by next to nothing, and Bi's in Bi₂Se₃ by over half.", "We haven't compared a gradient at Eu with measurement, so the known error doesn't cover it.", "The gradients are those of the magnetic state, whose order, uneven filling of the orbitals or slight distortion can give a site a gradient or an asymmetry that the structure's symmetry forbids. Where it makes a site's atoms differ, the largest is given. An NQR line leaves out the hyperfine field of that order, which would split it.", "The remaining notes are on the crystal's structure and ground state.", "r²SCAN can make the volume of a compound of divalent Eu 5% too small.", "r²SCAN can choose the wrong magnetic order in a metal."], "caution": "Some of these results are doubtful; see the notes after them.", "values": {"sites": {"La": {"Vzz_1e21_V_per_m2": -20.2, "asymmetry": 0.03, "isotope": "139La", "quadrupole_coupling_size_MHz": 100, "highest_NQR_line_MHz": 21.5}, "Eu": {"Vzz_1e21_V_per_m2": -17.8, "asymmetry": 0.24, "isotope": "151Eu", "quadrupole_coupling_size_MHz": 388, "highest_NQR_line_MHz": 115}, "Ga1": {"Vzz_1e21_V_per_m2": -1.31, "asymmetry": 0.7, "Vzz_axis": "at 45° to its shortest bond (to O)", "isotope": "69Ga", "quadrupole_coupling_size_MHz": 5.4, "highest_NQR_line_MHz": 2.91}, "Ga2": {"Vzz_1e21_V_per_m2": -6.41, "asymmetry": 0.51, "Vzz_axis": "towards a neighbouring O", "isotope": "69Ga", "quadrupole_coupling_size_MHz": 26.5, "highest_NQR_line_MHz": 13.8}, "Ga3": {"Vzz_1e21_V_per_m2": -6.18, "asymmetry": 0.37, "Vzz_axis": "towards a neighbouring O", "isotope": "69Ga", "quadrupole_coupling_size_MHz": 25.6, "highest_NQR_line_MHz": 13.1}, "O1": {"Vzz_1e21_V_per_m2": -3.98, "asymmetry": 0.81, "isotope": "17O", "quadrupole_coupling_size_MHz": 2.47, "highest_NQR_line_MHz": 0.673}, "O2": {"Vzz_1e21_V_per_m2": 5.09, "asymmetry": 0.79, "isotope": "17O", "quadrupole_coupling_size_MHz": 3.15, "highest_NQR_line_MHz": 0.864}, "O3": {"Vzz_1e21_V_per_m2": 6.88, "asymmetry": 0.05, "isotope": "17O", "quadrupole_coupling_size_MHz": 4.26, "highest_NQR_line_MHz": 1.28}, "O4": {"Vzz_1e21_V_per_m2": 6.53, "asymmetry": 0.04, "isotope": "17O", "quadrupole_coupling_size_MHz": 4.04, "highest_NQR_line_MHz": 1.21}, "O5": {"Vzz_1e21_V_per_m2": -4.86, "asymmetry": 0.81, "isotope": "17O", "quadrupole_coupling_size_MHz": 3.01, "highest_NQR_line_MHz": 0.822}, "O6": {"Vzz_1e21_V_per_m2": -5.12, "asymmetry": 0.8, "isotope": "17O", "quadrupole_coupling_size_MHz": 3.17, "highest_NQR_line_MHz": 0.867}}}, "structure": {"cell": {"a": 11.323, "b": 11.403, "c": 5.324}, "sites": [["La", "4e", 0, 0.1638, 0], ["Eu", "4d", 0.3387, 0, 0.017], ["Ga", "4c", 0.25, 0.25, 0.5053], ["Ga", "4d", 0.1447, 0, 0.4741], ["Ga", "4e", 0, 0.3568, 0.541], ["O", "2a", 0, 0, 0.3112], ["O", "2b", 0, 0.5, 0.6934], ["O", "4d", 0.133, 0, 0.813], ["O", "4e", 0, 0.3543, 0.2025], ["O", "8f", 0.1242, 0.2844, 0.7117], ["O", "8f", 0.2087, 0.1264, 0.302]], "relaxed_in": "r²SCAN", "starting_structure": "a guess, made by putting other elements into another crystal's structure, and relaxing or resizing it with learned potentials"}, "ground_state": {"method": "r²SCAN", "program": "dft", "energy_above_hull_meV_per_atom": 16, "magnetic_order": "ferromagnetic", "kind_of_order_is_decided_in_this_method": false}, "notes_on_the_results": {"notes": ["By Löwdin's projections, Ga1's p orbital along the axis of Vzz holds 0.44 electrons, and the two across it 0.43 each on average; Ga2's p orbital along the axis of Vzz holds 0.46 electrons, and the two across it 0.43 each on average; Ga3's p orbital along the axis of Vzz holds 0.46 electrons, and the two across it 0.43 each on average. These counts move charge from anions to cations, so they compare only between sites with like neighbours, and to about 0.03 electron. In our tests an imbalance of under 0.2 electron followed the gradient poorly.", "At La, Eu, O1, O2, O3, O4, O5 and O6, a coarser mesh of k-points may change the gradient by up to a quarter, or by 0.04 × 10²¹ V/m² where it is small.", "Where the asymmetry is near 1, Vzz's sign and axis say little.", "The remaining notes are on the crystal's structure and ground state.", "Going by its formulas, the lowest mixture of competing phases holds more trivalent Eu than the crystal does. r²SCAN binds that ion too weakly, and so puts the crystal too low against that mixture.", "The magnetic order is undecided, since the lowest states are too close to rank with confidence.", "r²SCAN puts europium's filled 4f states too high, which often closes a gap, and then makes its magnetic order unreliable. In that functional the crystal's electrons nearly fill whole bands, so the real one may well be a semiconductor."]}, "run_times": {"this_property": ["r²SCAN single point with electric field gradients, 2 runs (24 atoms, spin-polarised): 2.9 min (252 k-points) and 6.4 min (512 k-points) on 16 vCPUs (Intel Xeon).", "r²SCAN single point (24 atoms, 320 k-points, spin-polarised): 5.0 min on 16 vCPUs (Intel Xeon).", "Together these used 3.8 vCPU-hours."]}}